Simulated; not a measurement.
{"step": "CH3CH2CH3* → CH3CHCH3* + H*", "face": "C49-TiSi₂(021)", "about": "Part of a network of reactions for the thermal atomic layer deposition of TiSi2 on itself. The slab was cut from the crystal at rev-vdW-DF2's lattice (a = 3.537, b = 13.585, c = 3.572 Å), and is 8.6 Å thick, with its lowest 56% of atoms held and Si outermost. In rev-vdW-DF2 it had the lowest surface energy, by only 0.1%, of 34 endings of 9 low-index faces that aren't polar, each in its smallest cell, at chemical potentials midway between those of the film's equilibria with its two neighbouring solids. In rev-vdW-DF2's tests of this slab with Cl, CO and an adatom, a finer k-mesh than the energies' moved an energy of adsorption by up to 0.010 eV (0.7%), a wider cell (where the site was the same) by 0.01 eV (0.8%), and more held layers by 0.04 eV (3.3%), where the percentages are of those energies' mean size. By rev-vdW-DF2's static energies this ending would take up more Si even at the film's Si-poor limit, so a lone fragment here binds to a face that would probably be partly covered. The solid TiSi2 of a cycle's reactions is the usual form, against which this one's static energy is -0.015 eV an atom in rev-vdW-DF2. The film is taken to be this form of the crystal, though it may grow in another, or be amorphous.", "method": "Plane-wave PAW DFT in our DFT code. rev-vdW-DF2 made the structures and vibrations, from starts that learned potentials proposed, and r²SCAN+rVV10, optB88-vdW and RPBE are single points on those structures. optB88-vdW is close kin to rev-vdW-DF2, so their agreement shows little, and RPBE has no dispersion, so it binds large fragments too weakly. A star marks what is adsorbed. Each fragment is alone in its cell on a clean face, where a film that grows is crowded and rough. Energies are electronic, with no zero-point energy unless they say so. The slab is Ti30Si60, with its lowest 50 atoms held, in a cell of 1.36 nm² by 25 Å, with a dipole correction. Its k-mesh is 2×2 shifted for structures and 3×3 for energies, which are extrapolated from a Gaussian smearing of 0.2 eV. Each energy had a search for lower electronic states. rev-vdW-DF2's also tested for a magnet, and the other methods have spin only where it found one. Wavenumbers are with the slab held still, so by the reduced mass the stretch of a bond to one of its atoms is too low, by up to about half where that atom is much the lighter. Reactants and products are each at their lowest found, and apart, from runs that aren't among those timed here. Free molecules and solids were relaxed in rev-vdW-DF2 too, in cells and meshes of their own, and each method has one cutoff for them and the slab. Atoms count as bonded within 1.22 times the sum of their covalent radii plus 0.1 Å, and hollows of different stacking aren't told apart.", "search": "The learned potential PET-MAD began 18 scans and 40 guesses with the bonds half made, and refined the lowest, which it also tried at 24 other places. Another learned potential climbed from 32 copies of the lowest tops. DFT tried 3 of the lowest paths, and a lower one may exist. Moves between sites and conformers are taken to be faster than the step. One calculator jumped between all these structures, which is the likely cause of any warning on its trajectory's energy.", "known_errors": ["Against 15 barriers of small molecules on Ru, Rh, Ir and NiAl, derived from measurements (three are those of functionals that match molecular beams, one of them RPBE), the mean absolute error was 0.41 eV (46% of the mean size) in rev-vdW-DF2, 0.50 (55%) in r²SCAN+rVV10, 0.35 (39%) in optB88-vdW and 0.16 (18%) in RPBE. On average rev-vdW-DF2 put the 7 from the gas 0.56 eV (77%) too low, the 5 splittings on the surface 0.29 eV (31%) too low and the 3 recombinations 0.28 eV (22%) too high. In rev-vdW-DF2, 29 differences between them of over 0.2 eV (0.87 on average) were 58% off, and 86% had the right sign. So rev-vdW-DF2 missed our pass mark (0.2 eV and 25%, with differences under 50% off and 85% right in sign). RPBE met it. Trends between faces are barely tested. No measured case had a halogen, a precursor or a large ligand, or was on Mo or a silicide.", "A random 162 steps were searched again on PET-MAD alone, about three times as hard and from another seed. In rev-vdW-DF2 its top was over 0.1 eV lower (about 14% of a typical barrier) in 24, and that much higher in 11. Only 10 of the lower ones were converged saddles that lead to the products, and those were at most 0.5 eV lower.", "As a test of the program alone, VASP made r²SCAN+rVV10 single points on the same structures for 1099 steps of smaller fragments without spin. Its barriers differed from our DFT code's by a mean 0.004 eV (0.6% of their mean size), and by at most 0.03."], "outcome": "The top is a saddle that was converged on DFT's forces, with a negative curvature along its mode. DFT relaxations from its two sides gave the structures before and after it. Those could stop at 0.05 eV/Å, so either may be a shelf and no true minimum.", "top_above_the_reactants_eV": {"rev-vdW-DF2": 1.41, "r²SCAN+rVV10": 1.4, "optB88-vdW": 1.49, "RPBE": 1.76, "range": "0.36 eV, 24% of their mean size (0.09 eV without RPBE)"}, "top_above_the_free_molecule_eV": {"rev-vdW-DF2": 1.13, "r²SCAN+rVV10": 1.12, "optB88-vdW": 1.14, "RPBE": 1.9, "range": "0.78 eV, 59% of their mean size (0.02 eV without RPBE)", "signs": "agree"}, "reaction_energy_eV": {"rev-vdW-DF2": -0.37, "r²SCAN+rVV10": -0.53, "optB88-vdW": -0.29, "RPBE": 0.16, "range": "0.69 eV, 204% of their mean size (0.24 eV without RPBE)", "signs": "differ, but only by RPBE's"}, "rates": {"about": "By transition-state theory, at kT/h over the highest in free energy of the top and the two sides, with no tunnelling, diffusion or count of equivalent paths. Where two fragments meet, a constant is per site, and is to be multiplied by both coverages. The adsorbate's atoms vibrate harmonically on a rigid slab, with imaginary modes and those under 50 cm⁻¹ raised to that, which understates the entropy of what is loosely bound.", "°C": [200, 300, 400], "forward": {"rev-vdW-DF2_zero_point_change_to_the_top_eV": -0.17, "rev-vdW-DF2_prefactor_over_the_top_at_300_°C_per_s": "7.1e+11", "log10_rate_constant_per_s": {"rev-vdW-DF2": [-1.4, 1.0, 2.7], "r²SCAN+rVV10": [-1.3, 1.0, 2.7], "optB88-vdW": [-2.3, 0.2, 2.0], "RPBE": [-5.2, -2.1, 0.0], "range": [3.9, 3.1, 2.7], "range_without_RPBE": [1.0, 0.8, 0.7]}}, "backward": {"rev-vdW-DF2_zero_point_change_to_the_top_eV": -0.05, "rev-vdW-DF2_prefactor_over_the_top_at_300_°C_per_s": "8.2e+13", "log10_rate_constant_per_s": {"rev-vdW-DF2": [-4.6, -1.3, 1.0], "r²SCAN+rVV10": [-6.3, -2.7, -0.1], "optB88-vdW": [-4.7, -1.4, 1.0], "RPBE": [-2.7, 0.2, 2.3], "range": [3.6, 2.9, 2.4], "range_without_RPBE": [1.7, 1.4, 1.1]}}, "from_the_gas": {"about": "Of an ideal gas that is trapped at every collision, and then either leaves or takes this step, on 15 sites a nm².", "collisions_per_site_and_s_at_10_Pa": [12000.0, 11000.0, 10000.0], "log10_chance_per_collision": {"rev-vdW-DF2": [-13.7, -11.7, -10.2], "r²SCAN+rVV10": [-13.7, -11.7, -10.2], "optB88-vdW": [-13.9, -11.8, -10.3], "RPBE": [-22.0, -18.5, -16.0], "range": [8.3, 6.8, 5.8], "range_without_RPBE": [0.2, 0.1, 0.1]}}}, "in_rev-vdW-DF2": {"apart": {"CH3CH2CH3*": "no bond to the slab", "CH3CHCH3*": "C to 1 Si", "H*": "H to 1 Si"}, "along_the_path": {"before": {"eV_against_the_top_on_the_structures_mesh": -1.39, "parting_C5–H7_Å": 1.11, "bonded": "no bond to the slab"}, "top": {"eV_against_the_top_on_the_structures_mesh": 0.0, "parting_C5–H7_Å": 1.65, "bonded": "H to 1 Si"}, "after": {"eV_against_the_top_on_the_structures_mesh": -1.23, "parting_C5–H7_Å": 2.46, "bonded": "C to 1 Si; H to 1 Si and 1 Ti"}}, "at_the_top": {"bonds_to_the_slab_Å": {"H7–Si(s)": [1.59]}, "own_bonds_Å": {"C1–C5": 1.5, "C5–C8": 1.5}, "bader_charge_e": -0.41, "bader_charges_e": {"C1": 0.02, "C5": -0.11, "C8": 0.02}, "work_function_eV": {"clean": 4.95, "with_it": 4.35}, "largest_move_of_a_slab_atom_Å": 0.2, "wavenumbers_cm-1": "1094i 24 69 75 132 170 178 192 334 386 689 842 866 903 916 1050 1113 1154 1295 1347 1361 1410 1414 1423 1435 1736 2908 2912 2966 2969 2983 2999 3004", "structure_Å": "C1 0.00 0.00 2.57; H2 -0.21 -0.14 3.65; H3 -0.93 0.33 2.09; H4 0.74 0.81 2.47; C5 0.51 -1.30 2.01; H6 -0.26 -2.08 1.94; H7 1.12 -0.63 0.64; C8 1.82 -1.79 2.57; H9 1.70 -1.94 3.65; H10 2.63 -1.06 2.42; H11 2.13 -2.75 2.12; Si(s) 0.35 -1.51 -0.43"}}, "notes": ["In RPBE the reactant lies above the free molecule at this structure, so that method's rates here mean little.", "No barrier was sought between the gas and its adsorbed state."], "run_times": ["a search for a fragment's poses with the learned potential PET-MAD (101 atoms): 729 s on 16 vCPUs (AMD EPYC).", "a search for a step's saddles with the learned potential PET-MAD (101 atoms): 1,243 s on 16 vCPUs (AMD EPYC).", "rev-vdW-DF2 search for a saddle and its ends in our DFT code, with the learned potential PET-MAD choosing the steps (101 atoms): 1,072 s on 16 vCPUs (AMD EPYC).", "rev-vdW-DF2 relaxation of a slab in our DFT code (90 atoms): 52 s on 16 vCPUs (Intel Xeon).", "rev-vdW-DF2 single point on a slab in our DFT code, with a search for lower electronic states, 3 runs (90 to 101 atoms): 31 to 916 s each on 16 vCPUs (AMD EPYC, Intel Xeon).", "r²SCAN+rVV10 single point on a slab in our DFT code, with a search for lower electronic states, 2 runs (90 to 101 atoms): 119 to 206 s each on 16 vCPUs (AMD EPYC, Intel Xeon).", "optB88-vdW single point on a slab in our DFT code, with a search for lower electronic states, 2 runs (90 to 101 atoms): 33 to 219 s each on 16 vCPUs (AMD EPYC, Intel Xeon).", "RPBE single point on a slab in our DFT code, with a search for lower electronic states, 2 runs (90 to 101 atoms): 44 to 77 s each on 16 vCPUs (AMD EPYC, Intel Xeon).", "searches for saddles and their ends with a learned potential, and not DFT (101 atoms): 25 s on one shared H100.", "rev-vdW-DF2 force constants of an adsorbate by finite differences in our DFT code, 2 runs (101 atoms): 796 to 1,062 s each on 16 vCPUs (Intel Xeon)."]}